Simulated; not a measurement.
{"formula": "Ba2Pt3IrO12", "space_group": "C2/m", "property": "Mössbauer parameters", "of": {"nucleus": "193Ir"}, "method": {"name": "r²SCAN", "program": "dft", "known_error": "These runs use the DFT code's usual PAW data, as the ground state did."}, "notes": ["The hyperfine field rests on the calculated magnetic order, leaves out its orbital and dipolar parts, which can be as large, and isn't given as a value. It has hardly been tested at this nucleus, and may be several times off.", "Spin–orbit coupling is left out, which can move the gradients at and beside Pt and Ir. In our tests it moved some heavy elements' by next to nothing, and Bi's in Bi₂Se₃ by over half.", "The gradients are those of the magnetic state, whose order, uneven filling of the orbitals or slight distortion can give a site a gradient or an asymmetry that the structure's symmetry forbids.", "The gradient at Ir depends on how its open d shell is filled, which spin–orbit coupling, left out here, can change. In our tests on four salts of Fe with nearly degenerate d orbitals, the splittings were mostly 1.6 to 3 times too large.", "The remaining notes are on the crystal's structure and ground state.", "Without a U, r²SCAN can turn an insulating oxide or halide with moments into a metal.", "r²SCAN can give a metal moments that are too large, or that the real one lacks, and can choose the wrong order."], "caution": "The crystal's structure or ground state is in some doubt; see the notes after the results.", "values": {"sites": {"Ir": {"isomer_shift_mm_per_s": 0.7, "quadrupole_splitting_mm_per_s": -5.33, "Vzz_1e21_V_per_m2": -33.9, "asymmetry": 0.35, "Vzz_axis": "at 71° to its shortest bond (to O)", "contact_hyperfine_field_T": null}}}, "structure": {"cell": {"a": 12.125, "b": 7.01, "c": 7.044, "beta": 124.74}, "sites": [["Ba", "4i", 0.38, 0, 0.6271], ["Pt", "2a", 0, 0, 0], ["Pt", "4e", 0.25, 0.25, 0], ["Ir", "2c", 0, 0, 0.5], ["O", "4i", 0.0819, 0, 0.3399], ["O", "4i", 0.3321, 0, 0.039], ["O", "8j", 0.1096, 0.2181, 0.6722], ["O", "8j", 0.1378, 0.1976, 0.1152]], "relaxed_in": "r²SCAN", "starting_structure": "a calculated one from the Alexandria database"}, "ground_state": {"method": "r²SCAN", "program": "dft", "energy_above_hull_meV_per_atom": 46, "magnetic_order": "ferromagnetic", "kind_of_order_is_decided_in_this_method": false}, "notes_on_the_results": {"notes": ["The parameters are for atoms at rest. Velocities are for the γ ray of 73 keV. The splitting has the sign of eQVzz, for the ground level's tabulated quadrupole moment Q of +751 mb (Stone, IAEA, INDC(NDS)-0833, 2021).", "At Ir the calculation gives a contact hyperfine field of −16.4 T, counted as positive along the crystal's net spin moment.", "By Löwdin's projections in the DFT code, Ir's d orbitals hold 6.67 electrons, and dxy + dx²−y² − (dxz + dyz)/2 − dz² is −0.62, with z along the axis of Vzz. These counts move charge from anions to cations, so they compare only between sites with like neighbours, and to about 0.03 electron. A positive imbalance makes Vzz more positive, but uneven p orbitals, which aren't counted, often outweigh it.", "The isomer shift is against Ir metal, from the density at the nucleus by a straight line that is fitted to the measured shifts of 7 sites. So few sites make the known error itself unsure, and five of them are complex ions, which we calculated in salts of our own choice.", "The remaining notes are on the crystal's structure and ground state.", "The crystal's relaxation began in space group R-3m with 18 atoms in the primitive cell, and didn't keep that symmetry.", "The magnetic order is undecided, since the lowest states are too close to rank with confidence."]}, "run_times": {"this_property": ["r²SCAN single point with electric field gradients (18 atoms, 9×9×9 k-mesh, spin-polarised): 85 s on 16 vCPUs (Intel Xeon).", "r²SCAN single point with electric field gradients on a coarser k-mesh as a check (18 atoms, 7×7×7 k-mesh, spin-polarised): 79 s on 16 vCPUs (Intel Xeon).", "r²SCAN single point (18 atoms, 392 k-points, spin-polarised): 76 s on 16 vCPUs (AMD EPYC).", "Together these used 64 vCPU-minutes."]}}